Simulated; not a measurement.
{"formula": "LaAm2N3", "space_group": "C2/m", "property": "relaxed structure and formation energy", "method": {"name": "r²SCAN", "program": "dft", "known_error": "On compounds of Pa to Cm in our tests, with or without rVV10, it missed over 50 measured formation enthalpies by 0.07 to 0.08 eV per atom and 147 volumes by 2.2% on average."}, "notes": ["DFT took every step of the relaxation. No distortion of lower symmetry was looked for, except any that an order of spins or orbitals brings, so the crystal may be unstable against one.", "The values with spin–orbit coupling rest on a further run, with no atom moved and the spins started along c. All the others leave it out. With Pa to Cm we haven't tested the coupling's effect on the formation energy against measurement, and it can differ much between functionals and between programs.", "The hull is built from a list of measured and predicted phases of these elements, in the same method. Most of those were relaxed by a learned potential and then loosely by DFT, which in a few left the potential's cell as it was.", "In our tests the cohesive energies of Th to Cm missed by up to 1 eV per atom.", "The density takes Am's mass number as 243.", "The states at the Fermi level are averaged over about 0.1 eV.", "A label such as Am1 counts that element's sites, in the structure's order.", "Our list of phases has no other structure of this formula, so none was compared.", "Nearly all the compounds of Am from which the hull is built are copies of like elements' compounds, so a missing competing phase is likelier than usual.", "A partly filled 5f shell has several states in r²SCAN, and a calculation can end in one that is up to 0.1 eV per atom above the lowest, with another gap and another ranking of the magnetic orders. In our tests, r²SCAN's volumes for metals with moments on americium ran from 4 to 15% too large. In our tests against measurement, r²SCAN bound trivalent americium too weakly, by about 0.8 eV for each Am atom, and tetravalent by 0.4. So it can make americium divalent where it really isn't.", "The moments on americium are the spins alone, without the orbital moment. In trivalent americium, the usual kind, the orbital moment cancels the spin, so americium may really have no moment.", "Americium has no stable isotope, so this crystal is radioactive.", "DFT can miss strong correlation in the 5f bands of americium, so the real states at the Fermi level may be quite different.", "r²SCAN can give a metal moments that are too large, or that the real one lacks, and can choose the wrong order."], "caution": "Some of these results are doubtful; see the notes after them.", "structure": {"cell": {"a": 6.232, "b": 10.808, "c": 6.234, "beta": 109.4}, "sites": [["La", "4g", 0, 0.3329, 0], ["Am", "2a", 0, 0, 0], ["Am", "2d", 0, 0.5, 0.5], ["Am", "4h", 0, 0.1641, 0.5], ["N", "4i", 0.2331, 0, 0.7412], ["N", "8j", 0.248, 0.1591, 0.2647]], "relaxed_in": "r²SCAN", "before_relaxation": {"source": "a guess, made by putting other elements into another crystal's structure, with its cell estimated from like compounds, by learned potentials and a fit to DFT's volumes", "space_group": "C2/m", "cell": {"a": 6.204, "b": 10.746, "c": 6.207, "beta": 109.45}, "sites": [["La", "4g", 0, 0.3331, 0], ["Am", "2a", 0, 0, 0], ["Am", "2d", 0, 0.5, 0.5], ["Am", "4h", 0, 0.1657, 0.5], ["N", "4i", 0.2457, 0, 0.7465], ["N", "8j", 0.2492, 0.1651, 0.2522]]}}, "values": {"formation_energy_eV_per_atom": -1.348, "energy_above_hull_meV_per_atom": 27, "cohesive_energy_eV_per_atom": 5.16, "band_gap_eV": 0.0, "states_at_fermi_level_per_eV_per_atom": 0.51, "unenhanced_sommerfeld_coefficient_mJ_per_K2_per_mol_of_atoms": 1.21, "density_g_per_cm3": 11.19, "volume_Å3_per_atom": 16.5, "magnetic_order": "ferromagnetic", "kind_of_order_is_decided_in_this_method": true, "net_moment_μB_per_formula_unit": 12.0, "formation_energy_with_spin_orbit_eV_per_atom": -1.424, "band_gap_with_spin_orbit_eV": 0.0, "states_at_fermi_level_with_spin_orbit_per_eV_per_atom": 0.8, "dimensions_of_bonding": 3, "is_polar": false, "nearest_neighbours_Å": {"Am–N": 2.46, "La–N": 2.62}, "neighbours": {"La": "6 N (2 at 2.62, 2 at 2.63 and 2 at 2.64 Å), 3 La (2 at 3.59 and 1 at 3.61 Å) and 9 Am (7 at 3.60 and 2 at 3.61 Å) [LaN₆ octahedron]", "Am1": "6 N (2 at 2.50 and 4 at 2.53 Å), 6 Am (4 at 3.59 and 2 at 3.60 Å) and 6 La at 3.60 Å [AmN₆ octahedron, angles 86 to 94°]", "Am2": "6 N (4 at 2.46 and 2 at 2.59 Å), 8 Am (4 at 3.59, 2 at 3.60 and 2 at 3.63 Å) and 4 La at 3.60 Å [AmN₆ octahedron, angles 87 to 93°]", "Am3": "6 N (4 at 2.46 and 2 at 2.60 Å), 8 Am (1 at 3.55, 4 at 3.59 and 3 at 3.63 Å) and 4 La (2 at 3.60 and 2 at 3.61 Å) [AmN₆ octahedron, angles 85 to 94°]", "N1": "4 Am (2 at 2.46, 1 at 2.50 and 1 at 2.59 Å) and 2 La at 2.62 Å", "N2": "4 Am (2 at 2.46, 1 at 2.53 and 1 at 2.60 Å) and 2 La at 2.63 and 2.64 Å"}, "lowest_mixture_of_other_formulas": [{"formula": "AmN", "space_group": "Fm-3m", "share_of_atoms": 0.667, "formation_energy_eV_per_atom": -1.298, "structure_is_by_analogy": true}, {"formula": "LaN", "space_group": "I4mm", "share_of_atoms": 0.333, "formation_energy_eV_per_atom": -1.531, "structure_is_from": "our own calculations"}], "energy_above_that_mixture_meV_per_atom": 27}, "notes_on_the_results": {"notes": ["Through its 6 N, La shares edges with 3 La and 9 Am, and corners with 6 Am. Through its 6 N, Am1 shares edges with 6 La and 6 Am, and corners with 6 Am (Am–N–Am 174 to 176°). Through their 6 N, Am2 and Am3 each share edges with 4 La and 8 Am, and corners with 4 La and 2 Am (Am–N–Am 174 to 176°).", "The formation energy is relative to double hcp La, distorted double hcp Am (antiferromagnetic in r²SCAN, unlike the real metal) and N₂ molecules.", "The LaN in the mixture lies 12 meV per atom below a measured form, which is in space group Fm-3m (COD 1537959).", "The relaxed crystal is itself among the listed phases, one built by analogy with a form of LaNd₂N₃.", "Spin–orbit coupling's change in the states at the Fermi level is so large that it may come from a sharp peak in the density of states, and is then unreliable."]}, "run_times": {"relaxation_and_ground_state": ["r²SCAN single point (12 atoms, 60 k-points, spin-polarised): 81 s on 4 vCPUs (Intel Xeon).", "r²SCAN single point, 21 runs (spin-polarised): from 29 s (12 atoms, 192 k-points, light settings) to 4.9 min (24 atoms, 96 k-points, light settings) on 16 vCPUs (Intel Xeon), summing to 51 min.", "r²SCAN relaxation, 4 runs (spin-polarised): from 3.5 min (12 atoms, 6×6×6 k-mesh, 9 steps) to 16 min (24 atoms, 108 k-points, 12 steps) on 16 vCPUs (Intel Xeon), summing to 34 min.", "r²SCAN single point with band energies, 2 runs (12 atoms, 8×8×8 k-mesh, spin-polarised): 2.0 min (bands at 306 k-points) and 2.5 min (bands at 5 k-points) on 16 vCPUs (Intel Xeon).", "r²SCAN single point with density of states (12 atoms, 5×5×5 k-mesh, 10×10×10 k-mesh for the density of states, spin-polarised): 66 s on 16 vCPUs (Intel Xeon).", "r²SCAN+SOC single point with density of states (12 atoms, 5×5×5 k-mesh, 10×10×10 k-mesh for the density of states): 5.5 min on 16 vCPUs (Intel Xeon).", "Together these used 26 vCPU-hours."]}}